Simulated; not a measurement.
{"formula": "K3AgNp2S6", "space_group": "C2/m", "property": "magnetic ordering temperature, exchange couplings and magnons", "method": {"name": "r²SCAN linear response, with a classical Monte Carlo", "program": "The DFT code and UppASD 6.0.2", "known_error": "Our tests had too few crystals with such spins to give its error."}, "notes": ["These values belong to the calculated collinear order, which may well not be the real one, and another order would have others.", "The spins are turned slightly, with all the electrons free to relax, and the energy is mapped on E = −Σ J e·e over pairs of unit vectors, so a positive J favours parallel spins.", "The response is on a k-mesh of 48 points, with 252 empty bands and a smearing of 0.05 eV.", "The Curie–Weiss temperature is much rougher than an ordering temperature, and can have the wrong sign where couplings compete.", "With the same couplings, quantum spins S would have mean-field and Curie–Weiss temperatures (S + 1)/S times as large as these classical ones.", "The remaining notes are on the crystal's structure and ground state.", "A partly filled 5f shell has several states in r²SCAN, and a calculation can end in one that is up to 0.1 eV per atom above the lowest, with another gap and another ranking of the magnetic orders.", "The ground state's moments on neptunium are the spins alone, without the orbital moments that spin–orbit coupling brings. The real moments on neptunium, and their order, may be quite different, or they may vanish.", "r²SCAN puts the filled 5f levels of neptunium too high and the empty ones too low, so the real gap may be much wider than r²SCAN's.", "r²SCAN+rVV10 can choose the wrong magnetic order, or give one to a crystal that really has none."], "caution": "Some of these results are doubtful; see the notes after them.", "values": {"neel_temperature_K": null}, "structure": {"cell": {"a": 6.97, "b": 12.087, "c": 7.609, "beta": 107.5}, "sites": [["K", "2a", 0, 0, 0], ["K", "4g", 0, 0.3435, 0], ["Ag", "2d", 0, 0.5, 0.5], ["Np", "4h", 0, 0.1676, 0.5], ["S", "4i", 0.2172, 0, 0.7018], ["S", "8j", 0.2459, 0.323, 0.7081]], "relaxed_in": "r²SCAN+rVV10", "starting_structure": "a calculated one from the Alexandria database"}, "ground_state": {"method": "r²SCAN+rVV10", "program": "dft", "energy_above_hull_meV_per_atom": 29, "magnetic_order": "antiferromagnetic"}, "notes_on_the_results": {"notes": ["Because of the f moments of Np, none of the figures below is given as a value.", "In this calculation it is an insulator. Its spins are Np 2.99 μB, with what they induce around them. Spin–orbit coupling is left out, and the functional describes the f moments of Np badly, so what follows may be far from the truth.", "The chief couplings in meV, each with the first atom's number of such neighbours and how their spins lie: Np–Np +4.65 (2 at 4.01 Å, parallel), +4.30 (1 at 4.05 Å, opposed), +0.12 (6 at 6.97 Å, 67% opposed).", "All of one atom's couplings add up to: Np +4.61 meV. In such a sum each counts as positive where it favours this order. The model fades them out between 7 and 14 Å, and each sum is of the faded ones, though the chief couplings are given whole. In the model, parallel spins lie 5.0 meV per spin below this order, with the structure held.", "Cooled in UppASD, the model ends in another collinear order, 5.0 meV per spin below this order. That gain is 68.2% of the cooled state's energy. In that state the Np–Np pairs at 4.05 Å that are opposed in this order have a mean cosine of +1.00, and the Np–Np pairs at 6.97 Å that are opposed in this order have a mean cosine of +1.00.", "In a classical Monte Carlo (UppASD) the cooled state orders at 24 K, against 56 K in mean field. That state isn't the collinear order that was calculated. Couplings from small turns may not hold so far from the calculated order, so they suggest only that turning some spins would lower it. In one direction its order has next to no stiffness, since its layers or chains are hardly coupled or since couplings cancel, and a lone layer or chain of such spins never quite orders. So the Monte Carlo's figure is only an estimate: the temperature at which the order spreads across the finite sample that was simulated, or across one of its layers. Whether and where the real crystal orders would depend on its anisotropy and on quantum fluctuations, which are left out. The Curie–Weiss temperature is +56 K for these classical spins.", "In our tests this response put near neighbours' couplings up to about 4 meV too far in favour of the order that it started from. With couplings as weak as these, that can decide whether the order is stable, and raise its temperature and its magnons' energies and speeds."]}, "run_times": {"this_property": ["r²SCAN single point (24 atoms, 32 k-points, spin-polarised, light settings): 2.2 min on 16 vCPUs (Intel Xeon).", "r²SCAN single point with exchange couplings (24 atoms, 48 k-points, spin-polarised): 8.2 min on 32 vCPUs (Intel Xeon).", "UppASD, classical Heisenberg Monte Carlo temperature scan with the model's ground state (4 spins and 140 couplings per cell, supercells of some thousands of spins): 76 s on 16 vCPUs (AMD EPYC).", "Together these used 5.3 vCPU-hours."]}}